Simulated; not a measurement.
{"formula": "ZnGa2S4", "space_group": "I-4", "property": "point defect", "of": {"defect": "Mg on Ga's site", "site": ["Ga", "2b", 0, 0, 0.5]}, "method": {"name": "HSE06 supercell at one k-point, with the atoms held where r²SCAN left them after a search in PBEsol, and corrected for its size", "program": "VASP 6.6.1, with our DFT code for the band gap and the permittivities, and pydefect 0.10.1 for the correction", "known_error": "Only two deep acceptors' levels were checked, which were 0.06 and 0.13 eV deeper than measured; it binds localised holes less deeply than our study in r²SCAN, by up to 2 eV in the widest gaps."}, "notes": ["Charges from +1 to −1 were calculated, in a supercell of 56 atoms whose images lie 10.6 Å apart. There, at one mean-value k-point, away from Γ, VASP relaxed nine defect structures with PBEsol, and then, with r²SCAN, the best at each charge that the defect held. A relaxation stops, often at its first step in the second functional, once it is predicted to gain under 4 meV more in the first or 8 meV in the second, and that gain is counted. One that runs out of steps may have up to 50 meV left. The size correction (after Kumagai and Oba) uses a static permittivity of 8.4 to 8.9 by axis. Of two sites it is on the one that is lowest at a charge of −1, by 0.04 eV in PBEsol. Its other charges were started only there, and on another site its levels may differ.", "This Mg has no valence electron left to give once the defect's charge is −1, so at +1 the further holes are on the host's atoms. Only the nearest neighbours are listed, so longer bonds may be left out.", "The remaining notes are on the crystal's structure and ground state.", "The gap in r²SCAN is typically 20 to 30% too narrow, by our tests."], "caution": "Some of these results are doubtful; see the notes after them.", "values": {"host_band_gap_eV": 3.54, "stable_charges": null, "transition_levels": [{"charges": "+1/0", "above_valence_band_eV": null, "below_conduction_band_eV": null}, {"charges": "0/-1", "above_valence_band_eV": null, "below_conduction_band_eV": null}]}, "structure": {"cell": {"a": 5.311, "c": 10.399}, "sites": [["Zn", "2a", 0, 0, 0], ["Ga", "2b", 0, 0, 0.5], ["Ga", "2c", 0, 0.5, 0.25], ["S", "8g", 0.241, 0.2503, 0.6301]], "relaxed_in": "r²SCAN", "starting_structure": "a calculated one from the Materials Project"}, "ground_state": {"method": "r²SCAN", "program": "our DFT code", "energy_above_hull_meV_per_atom": 0, "magnetic_order": "none"}, "notes_on_the_results": {"notes": ["VASP then ran HSE06 on three of the defect's structures and on the perfect cell, with the atoms held. Those are the states that were stable in r²SCAN or might become so, and the hybrid hasn't tested any other charge. The valence-band top is the perfect cell's highest level, moved by r²SCAN's step from its k-point to the true top, and the gap of 3.5 eV is HSE06's by our DFT code.", "As the Fermi level rises through the gap, the defect's charge seems to go from +1 to 0, then −1. (+1/0) isn't settled: at a charge of 0, the study in r²SCAN, with self-interaction taken out, traps its hole, and the hybrid binds it less than that study does, and by under 0.6 eV if at all, on a structure from that study. The charge of +1 may not be stable at all, since the state at a charge of 0 may lie lower. (0/−1) isn't settled: at a charge of 0, the study in r²SCAN, with self-interaction taken out, traps its hole, and the hybrid binds it less than that study does, and by under 0.6 eV if at all, on a structure from that study. Whatever that state's energy, the charges +1 and −1 cross 0.36 eV above the valence-band top and 3.18 eV below the conduction-band bottom, so the acceptor level is at least that deep.", "Counting from the valence-band top, the study from r²SCAN's energies, in the same gap, has (0/−1) at 0.70 eV. That study's energy at a charge of 0 isn't plain r²SCAN's, whose self-interaction tends to spread a carrier. The trapped hole's energy is taken from its orbital, as calculated in the same structure without that carrier.", "At a charge of −1, it has 4 S at 2.41 Å, where Ga had 4 S at 2.29 Å. At a charge of +1, it has 4 S at 2.32 to 2.46 Å, where Ga had 4 S at 2.29 Å, and lies 0.6 Å off the site, and 2 S atoms have moved 0.8 Å off their sites, and two S have formed a bond of 2.12 Å.", "With self-interaction taken out, the study in r²SCAN traps a hole 0.70 eV from the valence-band top, at a charge of 0. Methods can differ by half an eV or more on such a carrier, even on one structure.", "These further numbers aren't settled. A state at a charge of 0 isn't counted, since a carrier is bound less than in r²SCAN with its self-interaction taken out. If it is counted, then by HSE06's own states, at +1, 0 and −1, (+1/0) lies 0.36 eV above the valence-band top, and (0/−1) lies 0.37 eV above the valence-band top.", "No starting structure put a second hole into the first one's distortion, so a state with two may lie lower than any here, which would deepen its level or add one.", "HSE06 often makes so wide a gap too narrow, by a few tenths of an eV or, in the widest, by over 2 eV, so levels may lie further from one edge or both than is given, and one just inside the true gap may be missed."]}, "run_times": {"this_property": ["Our DFT code, r²SCAN single point (7 atoms, 75 k-points): 6 s on 4 vCPUs (AMD EPYC).", "Our DFT code, HSE06 single point with band energies (7 atoms, 75 k-points, bands at 3 k-points): 35 s on 16 vCPUs (AMD EPYC).", "Our DFT code, r²SCAN single point with band energies (7 atoms, 128 k-points, bands at 4 k-points): 7 s on 4 vCPUs (AMD EPYC).", "Our DFT code, r²SCAN DFPT Γ-point phonons, permittivity and Born charges with their ground state (7 atoms, 5×5×5 k-mesh, further k-points of its own for the field's response): 15 s on 16 vCPUs (AMD EPYC).", "pydefect, finite-size charge corrections, 14 runs: 2 to 4 s each on 4 vCPUs, summing to 40 s.", "Its runs, timed or not, include those on the perfect crystal, and the semilocal search for the defect's structures."]}}